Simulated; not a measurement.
{"formula": "BaSrCa2Au", "space_group": "P4/mmm", "property": "electric field gradients and quadrupole couplings", "method": {"name": "r²SCAN", "program": "dft", "known_error": "These runs use the DFT code's usual PAW data, as the ground state did."}, "notes": ["The gradients are for atoms at rest. Vzz is the tensor's principal value of largest size. A coupling is the size of eQVzz/h, for the isotope's tabulated quadrupole moment Q (Stone, IAEA, INDC(NDS)-0833, 2021).", "Spin–orbit coupling is left out, which can move the gradients at and beside Au. In our tests it moved some heavy elements' by next to nothing, and Bi's in Bi₂Se₃ by over half.", "The gradients are those of the magnetic state, whose order, uneven filling of the orbitals or slight distortion can give a site a gradient or an asymmetry that the structure's symmetry forbids. Where it makes a site's atoms differ, the largest is given. An NQR line leaves out the hyperfine field of that order, which would split it.", "The remaining notes are on the crystal's structure and ground state.", "r²SCAN can give a metal moments that are too large, or that the real one lacks, and can choose the wrong order."], "caution": "Some of these results are doubtful; see the notes after them.", "structure": {"cell": {"a": 5.944, "c": 6.177}, "sites": [["Ba", "1a", 0, 0, 0], ["Sr", "1c", 0.5, 0.5, 0], ["Ca", "2e", 0, 0.5, 0.5], ["Au", "1d", 0.5, 0.5, 0.5]], "relaxed_in": "r²SCAN", "starting_structure": "a calculated one from the Alexandria database"}, "values": {"sites": {"Ba": {"Vzz_1e21_V_per_m2": -1.09, "asymmetry": 0.0, "isotope": "137Ba", "quadrupole_coupling_size_MHz": 6.24, "highest_NQR_line_MHz": 3.12}, "Sr": {"Vzz_1e21_V_per_m2": -9.39, "asymmetry": 0.0, "isotope": "87Sr", "quadrupole_coupling_size_MHz": 69.2, "highest_NQR_line_MHz": 11.5}, "Ca": {"Vzz_1e21_V_per_m2": -4.32, "asymmetry": 0.01, "isotope": "43Ca", "quadrupole_coupling_size_MHz": 4.26, "highest_NQR_line_MHz": 0.914}, "Au": {"Vzz_1e21_V_per_m2": 4.74, "asymmetry": 0.0, "Vzz_axis": "along c (towards a neighbouring Sr)", "isotope": "197Au", "quadrupole_coupling_size_MHz": 62.7, "highest_NQR_line_MHz": 31.4}}}, "ground_state": {"method": "r²SCAN", "program": "dft", "energy_above_hull_meV_per_atom": null, "magnetic_order": "ferromagnetic"}, "notes_on_the_results": {"notes": ["The gradient at Au is less sure than the known error says. Those of linear gold(I) were 11 to 38% too small, and those of square-planar gold(III) up to 1.9 mm/s off, most of all where the measured one is near zero.", "At Ba, Sr and Ca, a coarser mesh of k-points may change the gradient by up to a quarter, or by 0.04 × 10²¹ V/m² where it is small.", "The remaining notes are on the crystal's structure and ground state.", "We don't give the energy above the hull and the band gap with spin–orbit coupling, which are in doubt."]}, "run_times": {"this_property": ["r²SCAN single point with electric field gradients (5 atoms, 1,764 k-points, spin-polarised): 3.5 min on 4 vCPUs (Intel Xeon).", "r²SCAN single point with electric field gradients on a coarser k-mesh as a check (5 atoms, 864 k-points, spin-polarised): 1.8 min on 4 vCPUs (Intel Xeon).", "Together these used 21 vCPU-minutes."]}}